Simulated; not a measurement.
{"formula": "Ag2Ga2TeSe3", "space_group": "C2", "property": "point defect", "of": {"defect": "interstitial H"}, "method": {"name": "r²SCAN+rVV10 supercell at one k-point, searched from several starting structures in PBEsol, corrected for its size, and set against HSE06's band edges", "program": "VASP 6.6.1, with our DFT code for the band edges and the permittivity, and pydefect 0.10.1 for the correction", "known_error": "Hydrogen's levels were 0.07 eV from measured ones on average in eight semiconductors; formation energies were 0.5 eV off for Schottky and Frenkel pairs, nearly all in halides, and a like calculation of neutral oxygen vacancies was 0.8 eV off."}, "notes": ["Charges from +1 to −1 were calculated, in a supercell of 48 atoms whose images lie 11.1 Å apart. There, at one mean-value k-point, away from Γ, VASP relaxed 14 defect structures with PBEsol, and then, with r²SCAN+rVV10, the best at each charge that the defect held. A relaxation stops, often at its first step in the second functional, once it is predicted to gain under 4 meV more in the first or 8 meV in the second, and that gain is counted. One that runs out of steps may have up to 50 meV left. The size correction (after Kumagai and Oba) uses a static permittivity of 10.8 to 11.1 by axis.", "H₂ is taken as no richer than at 1000 K and 1 bar, and all else is at 0 K.", "Only its likeliest places were calculated, so a lower one may have been missed. Only the nearest neighbours are listed, so longer bonds may be left out.", "The remaining notes are on the crystal's structure and ground state.", "r²SCAN+rVV10 puts Cu's and Ag's filled d levels too high, so such a compound's gap is typically 0.6 to 1.1 eV too narrow, and can close."], "structure": {"cell": {"a": 12.629, "b": 6.01, "c": 6.144, "beta": 117.71}, "sites": [["Ag", "4c", 0.1343, 0, 0.8754], ["Ga", "4c", 0.1276, 0.4748, 0.3867], ["Te", "2a", 0, 0.7146, 0], ["Se", "2b", 0, 0.2561, 0.5], ["Se", "4c", 0.251, 0.2306, 0.286]], "relaxed_in": "r²SCAN+rVV10", "starting_structure": "a calculated one from the Materials Project"}, "values": {"host_band_gap_eV": 1.37, "stable_charges": [1, -1], "transition_levels": [{"charges": "+1/-1", "above_valence_band_eV": 0.99, "below_conduction_band_eV": 0.37}], "formation_energy_with_fermi_level_at_valence_band_top_eV": {"+1": 0.88, "-1": 2.87}, "formation_energy_with_fermi_level_in_mid_gap_eV": 1.56, "growth_for_these_energies": {"favours_the_defect": "most", "chemical_potentials_from_elements_at_0_K_eV": {"H": -0.71}, "in_equilibrium_with": ["H₂ gas at 1000 K and 1 bar"]}}, "ground_state": {"method": "r²SCAN+rVV10", "program": "our DFT code", "energy_above_hull_meV_per_atom": 12, "magnetic_order": "none"}, "notes_on_the_results": {"notes": ["Aligned by the mean electrostatic potential, HSE06's valence-band top lies 0.32 eV below r²SCAN+rVV10's, and its conduction-band bottom 0.25 eV above r²SCAN+rVV10's, whose gap is 0.79 eV with the supercell's settings. These values leave out spin–orbit coupling, which narrows the ground state's gap by 0.07 eV. Unless it is said below, a deep level stays put while those edges move, so its depth changes by that edge's shift.", "The level (+1/−1) takes more than one electron at once (negative U), and there the charge 0 lies 0.36 eV higher by a hydrogen-like estimate.", "At a charge of +1, it has 1 Se at 1.50 Å. At a charge of −1, it has 1 Ga at 1.57 Å, and one Ga atom has moved 0.8 Å towards it."]}, "run_times": {"this_property": ["Our DFT code, r²SCAN single point, 2 runs (8 atoms): 11 s (48 k-points) and 19 s (200 k-points) on 4 vCPUs.", "Our DFT code, r²SCAN single point with band energies, 3 runs (8 atoms): from 8 s (120 k-points, bands at 5 k-points) to 81 s (120 k-points, bands at 194 k-points) on 4 vCPUs, summing to 1.7 min.", "Our DFT code, HSE06 single point with band energies (8 atoms, 75 k-points, bands at 2 k-points): 1.7 min on 16 vCPUs (AMD EPYC).", "Our DFT code, r²SCAN DFPT Γ-point phonons, permittivity and Born charges with their ground state (8 atoms, 120 k-points, 7×7×7 k-mesh for the density and further k-points of its own for the field's response): 2.9 min on 16 vCPUs (AMD EPYC).", "pydefect, finite-size charge corrections, 15 runs: 2 to 3 s each on 4 vCPUs, summing to 32 s.", "Its runs, timed or not, include those on the perfect crystal, and any on an element, but not those behind its hull of competing phases."]}}